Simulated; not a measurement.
{"formula": "C14H12CdN6O6", "space_group": "P2_1/c", "property": "electric field gradients and quadrupole couplings", "method": {"name": "r²SCAN+rVV10", "program": "dft", "known_error": "In our tests on 74 crystals, 83 quadrupole couplings of various elements lay typically 10% from the measured ones, and within 25% four times in five, though small ones can be far off."}, "notes": ["The gradients are for atoms at rest. Vzz is the tensor's principal value of largest size. A coupling is the size of eQVzz/h, for the isotope's tabulated quadrupole moment Q (Stone, IAEA, INDC(NDS)-0833, 2021). A site's number counts its element's sites in the structure's order.", "Our tests had no ²H, and no ¹⁴N in a molecule. Where water or a CH₃, NH₃ or NH₄ group turns, a measured coupling is an average, and can be far smaller.", "The remaining notes are on the crystal's structure and ground state.", "In a crystal of molecules, the gap in r²SCAN+rVV10 was typically 35 to 45% narrower than by G₀W₀ in our tests."], "caution": "Some of these results are doubtful; see the notes after them.", "values": {"sites": {"Cd": {"Vzz_1e21_V_per_m2": -10.5, "asymmetry": 0.07}, "C1": {"Vzz_1e21_V_per_m2": 1.67, "asymmetry": 0.97}, "C2": {"Vzz_1e21_V_per_m2": 3.56, "asymmetry": 0.68}, "C3": {"Vzz_1e21_V_per_m2": 2.47, "asymmetry": 0.83}, "C4": {"Vzz_1e21_V_per_m2": 3.09, "asymmetry": 0.1}, "C5": {"Vzz_1e21_V_per_m2": 2.51, "asymmetry": 0.24}, "C6": {"Vzz_1e21_V_per_m2": 4.3, "asymmetry": 0.12}, "C7": {"Vzz_1e21_V_per_m2": 2.68, "asymmetry": 0.66}, "O1": {"Vzz_1e21_V_per_m2": -13.4, "asymmetry": 0.76, "isotope": "17O", "quadrupole_coupling_size_MHz": 8.32, "highest_NQR_line_MHz": 2.29}, "O2": {"Vzz_1e21_V_per_m2": 13.2, "asymmetry": 0.34, "isotope": "17O", "quadrupole_coupling_size_MHz": 8.16, "highest_NQR_line_MHz": 2.4}, "O3": {"Vzz_1e21_V_per_m2": -12.5, "asymmetry": 0.77, "isotope": "17O", "quadrupole_coupling_size_MHz": 7.73, "highest_NQR_line_MHz": 2.12}, "N1": {"Vzz_1e21_V_per_m2": -6.96, "asymmetry": 0.07, "Vzz_axis": "at 58° to its shortest bond (to C)", "isotope": "14N", "quadrupole_coupling_size_MHz": 3.44, "highest_NQR_line_MHz": 2.64}, "N2": {"Vzz_1e21_V_per_m2": -9.16, "asymmetry": 0.87, "Vzz_axis": "at 43° to its shortest bond (to C)", "isotope": "14N", "quadrupole_coupling_size_MHz": 4.53, "highest_NQR_line_MHz": 4.38}, "N3": {"Vzz_1e21_V_per_m2": 6.65, "asymmetry": 0.96, "Vzz_axis": "towards a neighbouring N", "isotope": "14N", "quadrupole_coupling_size_MHz": 3.29, "highest_NQR_line_MHz": 3.26}, "H1": {"Vzz_1e21_V_per_m2": 3.14, "asymmetry": 0.15, "isotope": "2H", "quadrupole_coupling_size_MHz": 0.217, "highest_NQR_line_MHz": 0.171}, "H2": {"Vzz_1e21_V_per_m2": 3.5, "asymmetry": 0.11, "isotope": "2H", "quadrupole_coupling_size_MHz": 0.242, "highest_NQR_line_MHz": 0.188}, "H3": {"Vzz_1e21_V_per_m2": 2.79, "asymmetry": 0.08, "isotope": "2H", "quadrupole_coupling_size_MHz": 0.193, "highest_NQR_line_MHz": 0.148}, "H4": {"Vzz_1e21_V_per_m2": 2.86, "asymmetry": 0.05, "isotope": "2H", "quadrupole_coupling_size_MHz": 0.198, "highest_NQR_line_MHz": 0.151}, "H5": {"Vzz_1e21_V_per_m2": 2.68, "asymmetry": 0.21, "isotope": "2H", "quadrupole_coupling_size_MHz": 0.185, "highest_NQR_line_MHz": 0.149}, "H6": {"Vzz_1e21_V_per_m2": 2.85, "asymmetry": 0.02, "isotope": "2H", "quadrupole_coupling_size_MHz": 0.197, "highest_NQR_line_MHz": 0.149}}}, "structure": {"cell": {"a": 13.205, "b": 5.244, "c": 10.673, "beta": 99.74}, "sites": [["Cd", "2a", 0, 0, 0], ["C", "4e", 0.1972, 0.2441, 0.9445], ["C", "4e", 0.2026, 0.7019, 0.1588], ["C", "4e", 0.235, 0.0443, 0.0363], ["C", "4e", 0.3071, 0.6607, 0.2015], ["C", "4e", 0.3407, 0.0205, 0.0782], ["C", "4e", 0.3771, 0.677, 0.6613], ["C", "4e", 0.4096, 0.2085, 0.0381], ["O", "4e", -0.0142, 0.225, 0.6671], ["O", "4e", 0.0989, 0.231, 0.404], ["O", "4e", 0.4973, 0.7231, 0.4165], ["N", "4e", 0.1672, 0.6126, 0.5784], ["N", "4e", 0.2615, 0.1011, 0.4019], ["N", "4e", 0.3637, 0.1262, 0.4486], ["H", "4e", 0.0493, 0.5608, 0.8546], ["H", "4e", 0.0339, 0.2074, 0.747], ["H", "4e", 0.1452, 0.5825, 0.1913], ["H", "4e", 0.332, 0.5066, 0.2671], ["H", "4e", 0.4091, -0.02, 0.4248], ["H", "4e", 0.4589, 0.6976, 0.6939]], "relaxed_in": "r²SCAN+rVV10", "starting_structure": "a measured one from the Crystallography Open Database"}, "ground_state": {"method": "r²SCAN+rVV10", "program": "dft", "energy_above_hull_meV_per_atom": 206, "magnetic_order": "none"}, "notes_on_the_results": {"notes": ["By Löwdin's projections, N1's p orbital along the axis of Vzz holds 1.59 electrons, and the two across it 1.19 each on average; N2's p orbital along the axis of Vzz holds 1.57 electrons, and the two across it 1.13 each on average; N3's p orbital along the axis of Vzz holds 1.07 electrons, and the two across it 1.42 each on average. These counts move charge from anions to cations, so they compare only between sites with like neighbours, and to about 0.03 electron. In our tests such counts followed large changes of a gradient, but not always those of about 10%.", "Where the asymmetry is near 1, Vzz's sign and axis say little."]}, "run_times": {"this_property": ["r²SCAN+rVV10 single point with electric field gradients (78 atoms, 60 k-points): 32 s on 16 vCPUs (Intel Xeon).", "r²SCAN+rVV10 single point (78 atoms, 60 k-points): 41 s on 16 vCPUs (Intel Xeon).", "Together these used 19 vCPU-minutes."]}}